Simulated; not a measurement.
{"formula": "CoPt15Zn4", "space_group": "P4/mmm", "property": "electric field gradients and quadrupole couplings", "method": {"name": "r²SCAN", "program": "dft", "known_error": "These runs use the DFT code's usual PAW data, as the ground state did."}, "notes": ["The gradients are for atoms at rest. Vzz is the tensor's principal value of largest size. A coupling is the size of eQVzz/h, for the isotope's tabulated quadrupole moment Q (Stone, IAEA, INDC(NDS)-0833, 2021). A site's number counts its element's sites in the structure's order.", "Spin–orbit coupling is left out, which can move the gradients at and beside Pt. In our tests it moved some heavy elements' by next to nothing, and Bi's in Bi₂Se₃ by over half.", "The gradients are those of the magnetic state, whose order, uneven filling of the orbitals or slight distortion can give a site a gradient or an asymmetry that the structure's symmetry forbids. Where it makes a site's atoms differ, the largest is given. An NQR line leaves out the hyperfine field of that order, which would split it.", "The remaining notes are on the crystal's structure and ground state.", "r²SCAN puts the magnetic metals Cr, Fe and Co too low in energy beside many of their compounds, so one that has been made can seem unstable, most of all where that element is among its competing phases.", "r²SCAN can give a metal moments that are too large, or that the real one lacks, and can choose the wrong order."], "caution": "Some of these results are doubtful; see the notes after them.", "structure": {"cell": {"a": 3.886, "c": 19.477}, "sites": [["Co", "1a", 0, 0, 0], ["Pt", "1c", 0.5, 0.5, 0], ["Pt", "2e", 0, 0.5, 0.5], ["Pt", "2h", 0.5, 0.5, 0.1987], ["Pt", "2h", 0.5, 0.5, 0.3995], ["Pt", "4i", 0, 0.5, 0.0983], ["Pt", "4i", 0, 0.5, 0.2993], ["Zn", "2g", 0, 0, 0.2], ["Zn", "2g", 0, 0, 0.3997]], "relaxed_in": "r²SCAN", "starting_structure": "a calculated one from the Alexandria database"}, "values": {"sites": {"Co": {"Vzz_1e21_V_per_m2": -2.6, "asymmetry": 0.0, "isotope": "59Co", "quadrupole_coupling_size_MHz": 26.4, "highest_NQR_line_MHz": 5.66}, "Pt1": {"Vzz_1e21_V_per_m2": -8.19, "asymmetry": 0.0, "Vzz_axis": "along c"}, "Pt2": {"Vzz_1e21_V_per_m2": -7.69, "asymmetry": 0.08, "Vzz_axis": "at right angles to c"}, "Pt3": {"Vzz_1e21_V_per_m2": -7.66, "asymmetry": 0.0, "Vzz_axis": "along c"}, "Pt4": {"Vzz_1e21_V_per_m2": -8.47, "asymmetry": 0.0, "Vzz_axis": "along c"}, "Pt5": {"Vzz_1e21_V_per_m2": -7.77, "asymmetry": 0.03, "Vzz_axis": "at right angles to c"}, "Pt6": {"Vzz_1e21_V_per_m2": -7.8, "asymmetry": 0.03, "Vzz_axis": "at right angles to c"}, "Zn1": {"Vzz_1e21_V_per_m2": 0.14, "asymmetry": 0.0, "isotope": "67Zn", "quadrupole_coupling_size_MHz": 0.425, "highest_NQR_line_MHz": 0.127}, "Zn2": {"Vzz_1e21_V_per_m2": 0.07, "asymmetry": 0.0, "isotope": "67Zn", "quadrupole_coupling_size_MHz": 0.202, "highest_NQR_line_MHz": 0.061}}}, "ground_state": {"method": "r²SCAN", "program": "dft", "energy_above_hull_meV_per_atom": 1, "magnetic_order": "antiferromagnetic"}, "notes_on_the_results": {"notes": ["At Pt1, a coarser mesh of k-points changes the gradient by 6%.", "At Pt2, a coarser mesh of k-points changes the gradient by 7%.", "At Pt5, a coarser mesh of k-points changes the gradient by 6%.", "By Löwdin's projections in the DFT code, Pt1's d orbitals hold 8.99 electrons, and dxy + dx²−y² − (dxz + dyz)/2 − dz² is +0.06, with z along the axis of Vzz; Pt4's d orbitals hold 9.05 electrons, and dxy + dx²−y² − (dxz + dyz)/2 − dz² is +0.11, with z along the axis of Vzz; Pt6's d orbitals hold 9.05 electrons, and dxy + dx²−y² − (dxz + dyz)/2 − dz² is +0.12, with z along the axis of Vzz. These counts move charge from anions to cations, so they compare only between sites with like neighbours, and to about 0.03 electron. A positive imbalance makes Vzz more positive, but uneven p orbitals, which aren't counted, often outweigh it.", "The gradient at Pt1, Pt2, Pt3, Pt4, Pt5 and Pt6 is what is left of large parts that cancel.", "At Co, Zn1 and Zn2, a coarser mesh of k-points may change the gradient by up to a quarter, or by 0.04 × 10²¹ V/m² where it is small.", "We haven't compared a gradient at Pt1, Pt2, Pt3, Pt4, Pt5 and Pt6 with measurement, so the known error doesn't cover it."]}, "run_times": {"this_property": ["r²SCAN single point with electric field gradients (40 atoms, 200 k-points, spin-polarised): 5.8 min on 16 vCPUs (Intel Xeon).", "r²SCAN single point with electric field gradients on a coarser k-mesh as a check (40 atoms, 128 k-points, spin-polarised): 1.8 min on 16 vCPUs (Intel Xeon).", "r²SCAN single point (40 atoms, 256 k-points, spin-polarised): 9.2 min on 16 vCPUs (Intel Xeon).", "Together these used 4.5 vCPU-hours."]}}